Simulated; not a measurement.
{"formula": "CuPuBr5", "space_group": "C2/c", "property": "relaxed structure and formation energy", "method": {"name": "r²SCAN+U+rVV10 (U = 3 eV on Cu)", "program": "dft", "known_error": "On oxides, oxysalts and halides of mono- and divalent Cu in our tests, each left out of the fit of its elements' energies, it missed measured formation enthalpies by 0.02 eV per atom on average."}, "notes": ["A learned potential took the relaxation's first steps, and DFT finished it. No distortion of lower symmetry was looked for, except any that an order of spins or orbitals brings, so the crystal may be unstable against one.", "The values with spin–orbit coupling rest on a further run, with no atom moved and the spins started along c. All the others leave it out. With Pa to Cm we haven't tested the coupling's effect on the formation energy against measurement, and it can differ much between functionals and between programs.", "The hull is built from a list of measured and predicted phases of these elements, in the same method. Most of those were relaxed by a learned potential and then loosely by DFT, which in a few left the potential's cell as it was.", "The energies of the metals with a U, and of O₂, F₂ and Cl₂, each have a shift that is fitted to measured formation enthalpies.", "The density takes Pu's mass number as 244.", "A label such as Br1 counts that element's sites, in the structure's order.", "Our list of phases has no other structure of this formula, so none was compared.", "A partly filled 5f shell has several states in r²SCAN, and a calculation can end in one that is up to 0.1 eV per atom above the lowest, with another gap and another ranking of the magnetic orders.", "The moments on plutonium are the spins alone, without the orbital moment, which opposes the spin and is usually as large or larger. The real moments on plutonium, and their order, may be quite different, or they may vanish. With five 5f electrons plutonium's real moment is about 1 μB at most, and with six it is zero, so a larger spin here doesn't mean a larger real moment.", "Plutonium has no stable isotope, so this crystal is radioactive.", "r²SCAN+U+rVV10 can choose the wrong magnetic order, or give one to a crystal that really has none."], "structure": {"cell": {"a": 10.699, "b": 9.32, "c": 10.413, "beta": 117.55}, "sites": [["Cu", "4e", 0, 0.1434, 0.25], ["Pu", "4c", 0.25, 0.25, 0], ["Br", "4e", 0, 0.6745, 0.25], ["Br", "8f", 0.1147, 0.3154, 0.1599], ["Br", "8f", 0.1649, 0.0314, 0.4715]], "relaxed_in": "r²SCAN+U+rVV10 (U = 3 eV on Cu)", "before_relaxation": {"source": "a calculated one from the Alexandria database", "space_group": "C2/c", "cell": {"a": 10.81, "b": 10.215, "c": 10.534, "beta": 118.49}, "sites": [["Cu", "4e", 0, 0.1341, 0.25], ["Pu", "4c", 0.25, 0.25, 0], ["Br", "4e", 0, 0.669, 0.25], ["Br", "8f", 0.1188, 0.2904, 0.1681], ["Br", "8f", 0.1658, 0.0104, 0.4577]]}}, "values": {"formation_energy_eV_per_atom": -1.227, "energy_above_hull_meV_per_atom": 73, "band_gap_eV": 0.34, "gap_is_direct": false, "least_direct_gap_eV": 0.37, "density_g_per_cm3": 5.1, "volume_Å3_per_atom": 32.88, "magnetic_order": "ferromagnetic", "kind_of_order_is_decided_in_this_method": true, "net_moment_μB_per_formula_unit": 4.0, "formation_energy_with_spin_orbit_eV_per_atom": -1.233, "band_gap_with_spin_orbit_eV": 0.4, "dimensions_of_bonding": 3, "is_polar": false, "nearest_neighbours_Å": {"Cu–Br": 2.4, "Pu–Br": 2.73}, "neighbours": {"Cu": "4 Br (2 at 2.40 and 2 at 2.45 Å) [CuBr₄ tetrahedron, angles 98 to 128°]", "Pu": "6 Br (2 at 2.73, 2 at 2.75 and 2 at 2.83 Å) [PuBr₆ octahedron]", "Br1": "2 Pu at 2.83 Å (151° apart)", "Br2": "1 Cu at 2.45 Å and 1 Pu at 2.73 Å", "Br3": "1 Cu at 2.40 Å and 1 Pu at 2.75 Å"}, "lowest_mixture_of_other_formulas": [{"formula": "PuBr3", "space_group": "C2/m", "share_of_atoms": 0.571, "formation_energy_eV_per_atom": -1.936, "structure_is_from": "the Materials Project"}, {"formula": "CuBr2", "space_group": "C2/m", "share_of_atoms": 0.429, "formation_energy_eV_per_atom": -0.451, "structure_is_from": "the Materials Project"}], "energy_above_that_mixture_meV_per_atom": 73}, "notes_on_the_results": {"notes": ["Through its 4 Br, Cu shares corners with 4 Pu. Through its 6 Br, Pu shares corners with 4 Cu and 2 Pu (Pu–Br–Pu 151°).", "The formation energy is relative to Cu's fitted energy, distorted δ-Pu (not its usual form, antiferromagnetic in r²SCAN+rVV10, unlike the real metal) and solid Br₂.", "Occupations of the d shells' natural orbitals, out of 1 for each spin, with U = 3 eV on Cu: Cu, majority 1.00 × 2, 0.99 × 3 and minority 0.99 × 2, 0.98, 0.96, 0.95.", "The band gap is indirect, from a point near k = (0.63, 0.01, 0.08) to the zone-boundary point k = (1, 0, 0). At their nearest, the two edges' k-points lie 0.23 Å⁻¹ apart. Both edges of the gap belong to the majority spin. The least direct gap within one spin lies at a point near k = (0.8, 0, −0.02). r²SCAN puts the filled 5f levels of plutonium too high and the empty ones too low, so the real gap may be much wider than r²SCAN's, as it was by 1.5 to 2 eV in our tests of three dioxides. Here k is in the reciprocal axes of the conventional cell.", "Spin–orbit coupling changes the gap by at most a third, and on average narrows the direct gaps by under a third of the least one, so the bands are taken not to be inverted by it."]}, "run_times": {"relaxation_and_ground_state": ["The learned potential PET-OMat, first guess at the structure, which DFT may not use (14 atoms): 7 s on 4 vCPUs (AMD EPYC).", "r²SCAN+U+rVV10 single point, 23 runs (spin-polarised): from 32 s (14 atoms, 50 k-points, light settings) to 5.7 min (28 atoms, 48 k-points) on 16 vCPUs (Intel Xeon), summing to 35 min.", "r²SCAN+U+rVV10 relaxation, 2 runs (14 atoms, spin-polarised): 57 s (45 k-points, 2 steps) and 17 min (36 k-points, 14 steps) on 16 vCPUs.", "r²SCAN+U+rVV10 single point with band energies, 4 runs (14 atoms, spin-polarised): from 96 s (36 k-points, bands at 18 k-points) to 2.7 min (96 k-points, bands at 109 k-points) on 16 vCPUs (Intel Xeon), summing to 8.8 min.", "r²SCAN+U+rVV10+SOC single point with band energies, 2 runs (14 atoms, 36 k-points): 12 min (bands at 18 k-points) and 18 min (with a search for the band edges over many further k-points) on 16 vCPUs.", "Together these used 25 vCPU-hours."]}}